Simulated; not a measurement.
{"formula": "BaRhNp2S4", "space_group": "Cmcm", "property": "relaxed structure and formation energy", "method": {"name": "r²SCAN", "program": "dft", "known_error": "On compounds of Pa to Cm in our tests, with or without rVV10, it missed over 50 measured formation enthalpies by 0.07 to 0.08 eV per atom and 147 volumes by 2.2% on average."}, "notes": ["A learned potential took the relaxation's first steps, and DFT finished it. No distortion of lower symmetry was looked for, except any that an order of spins or orbitals brings, so the crystal may be unstable against one.", "The values with spin–orbit coupling rest on a further run, with no atom moved and the spins started along c. All the others leave it out. With Pa to Cm we haven't tested the coupling's effect on the formation energy against measurement, and it can differ much between functionals and between programs.", "The hull is built from a list of measured and predicted phases of these elements, in the same method. Most of those were relaxed by a learned potential and then loosely by DFT, which in a few left the potential's cell as it was.", "In our tests the cohesive energies of 22 transition metals missed by 0.4 eV per atom on average, and a compound carries its elements' errors in proportion.", "In our tests the cohesive energies of Th to Cm missed by up to 1 eV per atom.", "The states at the Fermi level are averaged over about 0.1 eV.", "A label such as S1 counts that element's sites, in the structure's order.", "The formation energy is relative to bcc Ba, fcc Rh, α-Np and orthorhombic S₈.", "Our list of phases has no other structure of this formula, so none was compared.", "A partly filled 5f shell has several states in r²SCAN, and a calculation can end in one that is up to 0.1 eV per atom above the lowest, with another gap and another ranking of the magnetic orders. In our tests, r²SCAN's volumes for metals with moments on uranium, plutonium or americium ran from 6% too small to 15% too large.", "The moments on neptunium are the spins alone, without the orbital moment, which opposes the spin and is usually as large or larger. The real moments on neptunium, and their order, may be quite different, and in many such metals they vanish.", "Neptunium has no stable isotope, so this crystal is radioactive.", "DFT can miss strong correlation in the 5f bands of neptunium, so the real states at the Fermi level may be quite different.", "r²SCAN can give a metal moments that are too large, or that the real one lacks, and can choose the wrong order."], "caution": "Some of these results are doubtful; see the notes after them.", "structure": {"cell": {"a": 3.973, "b": 13.833, "c": 13.821}, "sites": [["Ba", "4c", 0, 0.1058, 0.25], ["Rh", "4c", 0, 0.8434, 0.25], ["Np", "8f", 0, 0.3654, 0.0657], ["S", "4a", 0, 0, 0], ["S", "4c", 0, 0.4355, 0.25], ["S", "8f", 0, 0.2715, 0.6143]], "relaxed_in": "r²SCAN", "before_relaxation": {"source": "a calculated one from the Alexandria database", "left_out_as_compressed": true, "compared_with": "the relaxed cell, which is over 3% larger"}}, "values": {"formation_energy_eV_per_atom": -1.907, "energy_above_hull_meV_per_atom": 64, "cohesive_energy_eV_per_atom": 5.41, "band_gap_eV": 0.0, "states_at_fermi_level_per_eV_per_atom": 0.32, "unenhanced_sommerfeld_coefficient_mJ_per_K2_per_mol_of_atoms": 0.76, "density_g_per_cm3": 7.37, "volume_Å3_per_atom": 23.74, "magnetic_order": "antiferromagnetic", "kind_of_order_is_decided_in_this_method": false, "net_moment_μB_per_formula_unit": 0.0, "formation_energy_with_spin_orbit_eV_per_atom": -1.861, "band_gap_with_spin_orbit_eV": 0.0, "states_at_fermi_level_with_spin_orbit_per_eV_per_atom": 0.39, "dimensions_of_bonding": 3, "is_polar": false, "nearest_neighbours_Å": {"Rh–S": 2.36, "Np–S": 2.73, "Ba–S": 3.08}, "neighbours": {"Ba": "8 S (2 at 3.08, 4 at 3.22 and 2 at 3.75 Å) and 1 Rh at 3.63 Å", "Rh": "4 S (2 at 2.36 and 2 at 2.46 Å) and 4 Np at 3.24 Å [RhS₄ tetrahedron, angles 99 to 115°]", "Np": "6 S at 2.73 to 2.87 Å and 2 Rh at 3.24 Å [NpS₆ octahedron, angles 84 to 94°]", "S1": "4 Np at 2.87 Å and 2 Ba at 3.75 Å", "S2": "2 Rh at 2.36 Å (115° apart), 2 Np at 2.73 Å and 2 Ba at 3.08 Å", "S3": "1 Rh at 2.46 Å, 3 Np (1 at 2.81 and 2 at 2.82 Å) and 2 Ba at 3.22 Å"}, "shortest_distances_of_other_pairs_Å": {"Ba–Ba": 3.97, "Rh–Rh": 3.97, "Np–Np": 3.97}, "lowest_mixture_of_other_formulas": [{"formula": "Np2S3", "space_group": "Pnma", "share_of_atoms": 0.625, "formation_energy_eV_per_atom": -2.181, "structure_is_from": "the Materials Project"}, {"formula": "BaS", "space_group": "Fm-3m", "share_of_atoms": 0.25, "formation_energy_eV_per_atom": -2.428, "structure_is_from": "the Materials Project"}, {"formula": "Rh", "share_of_atoms": 0.125}], "energy_above_that_mixture_meV_per_atom": 64}, "notes_on_the_results": {"notes": ["Through its 8 S, Ba shares faces with 2 Ba, edges with 3 Rh and 10 Np, and corners with 2 Ba, 2 Rh and 4 Np. Through its 4 S, Rh shares edges with 3 Ba and 4 Np, and corners with 2 Ba, 2 Rh (Rh–S–Rh 115°) and 2 Np. Through its 6 S, Np shares edges with 5 Ba, 2 Rh and 5 Np, and corners with 2 Ba, 1 Rh and 3 Np (Np–S–Np 138 to 180°).", "The magnetic order is undecided, since the lowest states are too close to rank with confidence."]}, "run_times": {"relaxation_and_ground_state": ["The learned potential PET-OMat, first guess at the structure, which DFT may not use (16 atoms): 10 s on 4 vCPUs (AMD EPYC).", "r²SCAN single point (16 atoms, 24 k-points, spin-polarised): 7.0 min on 4 vCPUs (Intel Xeon).", "r²SCAN single point, 16 runs (spin-polarised): from 56 s (16 atoms, 96 k-points, light settings) to 12 min (32 atoms, 48 k-points, light settings) on 16 vCPUs (Intel Xeon), summing to 55 min.", "r²SCAN single point (64 atoms, 24 k-points, spin-polarised, light settings): 27 min on 32 vCPUs (Intel Xeon).", "r²SCAN relaxation, 3 runs (16 atoms, spin-polarised): from 4.2 min (96 k-points, 4 steps) to 12 min (240 k-points, 7 steps) on 16 vCPUs (Intel Xeon), summing to 25 min.", "r²SCAN single point with band energies (16 atoms, 240 k-points, bands at 180 k-points, spin-polarised): 3.6 min on 16 vCPUs (Intel Xeon).", "r²SCAN single point with density of states (16 atoms, 96 k-points, 768-point k-mesh for the density of states, spin-polarised): 3.6 min on 16 vCPUs (Intel Xeon).", "r²SCAN+SOC single point with density of states (16 atoms, 96 k-points, 768-point k-mesh for the density of states): 20 min on 16 vCPUs (Intel Xeon).", "Together these used 44 vCPU-hours."]}}